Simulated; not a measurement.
{"formula": "PdTi5S10", "space_group": "P-1", "property": "relaxed structure and formation energy", "method": {"name": "r²SCAN", "program": "dft", "known_error": "On compounds other than oxides and halides in our tests, it missed measured formation enthalpies by 0.06 eV per atom and volumes by 1.6% on average. Its competing phases and elements may have used any of our builds. Put on one zero, their energies agreed within 0.13 meV per atom in nine of ten, but about one magnetic run in fifty ended in another state."}, "notes": ["A learned potential took the relaxation's first steps, and DFT finished it. No distortion of lower symmetry was looked for, except any that an order of spins or orbitals brings, so the crystal may be unstable against one.", "The hull is built from a list of measured and predicted phases of these elements, in the same method. Most of those were relaxed by a learned potential and then loosely by DFT, which in a few left the potential's cell as it was.", "In our tests the cohesive energies of 22 transition metals missed by 0.4 eV per atom on average, and a compound carries its elements' errors in proportion.", "The states at the Fermi level are averaged over about 0.1 eV.", "A label such as Ti1 counts that element's sites, in the structure's order.", "Our list of phases has no other structure of this formula, so none was compared."], "structure": {"cell": {"a": 5.933, "b": 6.847, "c": 8.37, "alpha": 107.7, "beta": 110.96, "gamma": 89.67}, "sites": [["Pd", "1a", 0, 0, 0], ["Ti", "1e", 0.5, 0.5, 0], ["Ti", "2i", 0.1031, 0.693, 0.2082], ["Ti", "2i", 0.3023, 0.1008, 0.6013], ["S", "2i", 0.0151, 0.9576, 0.6941], ["S", "2i", 0.1859, 0.4436, 0.7032], ["S", "2i", 0.2172, 0.3566, 0.0961], ["S", "2i", 0.383, 0.8418, 0.1036], ["S", "2i", 0.4179, 0.7575, 0.4986]], "relaxed_in": "r²SCAN", "before_relaxation": {"source": "a guess, made by putting other elements into another crystal's structure, and relaxing or resizing it with learned potentials", "space_group": "P-1", "cell": {"a": 5.927, "b": 6.864, "c": 8.324, "alpha": 107.82, "beta": 110.49, "gamma": 90.23}, "sites": [["Pd", "1a", 0, 0, 0], ["Ti", "1e", 0.5, 0.5, 0], ["Ti", "2i", 0.0952, 0.6955, 0.2065], ["Ti", "2i", 0.3105, 0.1005, 0.6024], ["S", "2i", 0.014, 0.9569, 0.6948], ["S", "2i", 0.1887, 0.4426, 0.702], ["S", "2i", 0.2157, 0.3569, 0.0987], ["S", "2i", 0.3855, 0.8429, 0.1014], ["S", "2i", 0.4136, 0.756, 0.4981]]}}, "values": {"formation_energy_eV_per_atom": -1.426, "energy_above_hull_meV_per_atom": 2, "cohesive_energy_eV_per_atom": 4.99, "band_gap_eV": 0.0, "states_at_fermi_level_per_eV_per_atom": 0.18, "unenhanced_sommerfeld_coefficient_mJ_per_K2_per_mol_of_atoms": 0.44, "density_g_per_cm3": 3.68, "volume_Å3_per_atom": 18.78, "magnetic_order": "none", "dimensions_of_bonding": 3, "is_polar": false, "nearest_neighbours_Å": {"Ti–S": 2.39, "Pd–S": 2.49}, "neighbours": {"Pd": "6 S (2 at 2.49 and 4 at 2.52 Å) and 2 Ti at 3.05 Å [PdS₆ octahedron, angles 86 to 94°]", "Ti1 and Ti3": "6 S at 2.42 to 2.43 Å [TiS₆ octahedron]", "Ti2": "6 S at 2.39 to 2.50 Å and 1 Pd at 3.05 Å [TiS₆ octahedron]", "S1, S3 and S4": "3 Ti at 2.40 to 2.50 Å and 1 Pd at 2.49 to 2.52 Å", "S2 and S5": "3 Ti at 2.39 to 2.43 Å"}, "shortest_distances_of_other_pairs_Å": {"Ti–Ti": 3.41}, "lowest_mixture_of_other_formulas": [{"formula": "PdTi4S8", "space_group": "C2/m", "share_of_atoms": 0.812, "formation_energy_eV_per_atom": -1.411, "structure_is_by_analogy": true}, {"formula": "TiS2", "space_group": "P-3m1", "share_of_atoms": 0.188, "formation_energy_eV_per_atom": -1.498, "structure_is_from": "the Materials Project"}], "energy_above_that_mixture_meV_per_atom": 2}, "notes_on_the_results": {"notes": ["Through its 6 S, Pd shares faces with 2 Ti, and corners with 12 Ti. Through its 6 S, Ti1 shares edges with 6 Ti, and corners with 4 Pd. Through its 6 S, Ti2 shares a face with 1 Pd, edges with 6 Ti, and a corner with 1 Pd. Through its 6 S, Ti3 shares edges with 6 Ti, and corners with 3 Pd.", "The formation energy is relative to fcc Pd (ferromagnetic in r²SCAN, unlike the real metal; the moments lower that metal by about 10 meV per Pd atom), ω-Ti (lower in r²SCAN than its usual form) and orthorhombic S₈.", "The relaxed crystal is itself among the listed phases, one built by analogy with a form of CuTi₅S₁₀.", "No lower state came from starting with parallel or opposed spins.", "It has no gap, as the valence and conduction bands overlap, by at least 0.44 eV."]}, "run_times": {"relaxation_and_ground_state": ["The learned potential PET-MAD, first guess at the structure, which DFT may not use (16 atoms): 16 s on 4 vCPUs (AMD EPYC).", "r²SCAN single point, 12 runs: from 8 s (16 atoms, 120 k-points, light settings) to 52 s (16 atoms, 768 k-points) on 16 vCPUs (AMD EPYC), summing to 4.3 min.", "r²SCAN relaxation (16 atoms, 128 k-points, 6 steps): 18 s on 16 vCPUs (AMD EPYC).", "r²SCAN single point with band energies, 2 runs (16 atoms, 180 k-points): 13 s (bands at 14 k-points) and 26 s (bands at 388 k-points) on 16 vCPUs (AMD EPYC).", "Together these used 85 vCPU-minutes."]}}